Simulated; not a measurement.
{"film": "amorphous In–Ga–Zn oxide (In:Ga:Zn = 4:1:1)", "defect": "two H in an oxygen vacancy", "method": "Plane-wave PAW DFT in VASP 6.6.1, with the potentials In_d, Ga_d_GW, Zn, O and H, at 450 eV, in a periodic amorphous cell of about 72 metal atoms, made self-consistent at the one k-point (¼, ¼, ¼). Each run begins with a rough one in PBEsol, which in a charged cell gives a BRMIX warning, as it starts from neutral atoms. Every run is a single point at a structure that r²SCAN relaxed in our DFT code, in a cell that a learned potential had quenched. A defect's structure is a minimum from a search about one site. It needn't be the lowest there, nor its charge the stable one. The cell has one defect for about 100 O, and a uniform background cancels any charge. Its O are matched to the perfect film's by the least movement, which also names any vacant site, and a distance from the defect is from the nearest of that site and its H. r²SCAN and LAK are meta-GGAs, and HSE06 is a screened hybrid. A quadrupole coupling, as NMR sees it, is C_Q = eQV_zz/h, where V_zz is the largest principal value in size of the electric field gradient at the nucleus, with the atoms at rest and no spin. η is that tensor's asymmetry, from 0 to 1, and near 1 the sign of C_Q means little. Q is 2.85783 for ²H, −25.58 for ¹⁷O, 772 for ¹¹⁵In, 107 for ⁷¹Ga and 122 for ⁶⁷Zn, in mb (Pyykkö, Mol. Phys. 116, 1328, 2018), the last good to 8%. The cores are frozen, so their polarisation is left out. The atoms described are any H, any hydroxyl's O, the nearest metal to any H on metal and, where electrons are trapped, the nearby metal or pair of metals whose spheres gain most s electrons in r²SCAN. Beside an H, those must also match the metals that hold the electrons in our DFT code. If that leaves no O or no metal, the most changed one is added, which is that within 4 Å whose 1s level the defect moves most, up or down. In, Ga and Zn count as bonded to O within 2.65, 2.35 and 2.5 Å, and to H within 2.45, 2.2 and 2.25, and H to O within 1.3.", "film's_making": "The film is modelled by 7 cubic, periodic and stoichiometric cells of 174 atoms, with no surface and no hydrogen of their own. A learned potential cooled each from a melt, at 10 K/ps from 1,900 to 700 K, at no pressure. 1 more of this film's cells was dropped for beginning to crystallise. r²SCAN relaxed the cells to zero pressure, though a cube keeps a shear stress of about 1 GPa, and aged them: it put a vacancy (neutral, and +2) or a proton at each O, or a hydride beside each metal atom, relaxed, undid that and relaxed again, and kept any form that was over 0.04 eV lower with no O–O or metal–metal bond. A wider search can still find lower ones. A sputtered or ALD film isn't made so, and its structure may differ.", "known_errors": "Against PySCF's r²SCAN with all electrons in 11 small molecules, the gradients at In, Ga and Zn were on average 10 to 12% too small with the usual potentials, and 2 to 4% with semicore ones, which free the next s and p shells. With either they were about 4% too small at O, and 3% too large at H. In four cells of amorphous InGaZnO₄, semicore potentials raised In's by 10%, Ga's by 9% and Zn's by 4%. No value here is corrected for that. In five defects' cells with the usual potentials, a cutoff of 600 eV or four k-points moved an element's in r²SCAN by under 1% on average. No larger cell was tried, and no second code has repeated a film.", "lab_check": "Against seven measured couplings of Zn, Ga and O in crystalline oxides and hydroxides, r²SCAN's median miss was 20%, which misses our bar of 15%, LAK's 20% and HSE06's 18%. r²SCAN's were 20 to 26% too small at three Ga, 43% at the one Zn, and up to 17% too large at three O. With semicore potentials, which we tried afterwards, its median miss was 18%. We found none at In or H, or in a film.", "series": "Quadrupole couplings: pairs of H in oxygen vacancies in amorphous In–Ga–Zn oxide (In:Ga:Zn = 4:1:1)", "cell": {"name": "cell 7, site 169", "atoms_with_no_defect": "In48 Ga12 Zn12 O102", "side_Å": 13.24, "film's_density_g/cm³": 6.37}, "charge": "0", "hydrogen_is": "two H on metals", "metals_about_the_vacant_site_in_the_perfect_film": "In4", "atoms_within_4_Å_of_the_defect_or_described_below,_by_their_numbers_in_this_cell,_xyz_in_Å": "the vacant site: 0.04 0.98 -0.30; H 173: 0.00 0.00 0.00; H 174: 0.14 2.21 -0.53; In 1: -1.62 2.10 -0.92; In 45: -0.85 0.41 1.61; In 33: 0.00 -0.74 -1.90; In 20: 2.25 1.73 -1.01; Ga 52: -0.17 3.88 1.10; O 94: 1.59 3.90 0.56; O 92: 0.65 -2.41 -0.75; O 167: -1.93 0.19 -1.87; O 82: -1.75 4.05 0.06; O 122: 0.68 -0.58 2.57; O 120: -1.98 -1.72 0.76; O 151: 1.57 0.43 -2.52; O 95: 2.47 1.30 1.00; O 149: -1.20 3.06 -2.85; O 154: -0.50 2.45 2.26; O 87: 2.13 3.45 -2.20; O 132: -2.68 1.11 0.62; Ga 50: -0.86 -3.03 0.11; In 34: 2.60 -0.68 1.68; In 24: 0.66 3.29 -3.67; Zn 69: 2.07 4.98 -1.02; O 131: 3.36 -1.09 -0.25; In 10: -3.56 -0.56 -0.48; In 47: 3.01 3.14 1.89; O 129: -3.48 2.49 -2.05; O 152: -2.42 0.08 3.11", "nuclei": [{"nucleus": "²H of atom 173", "is": "an H on metal", "neighbours_(and_how_many_O_each_metal_has)": "In at 1.87 Å (5 O), In at 2.04 Å (4 O); nearest O at 2.60 and 2.70 Å; H at 2.28 Å", "C_Q_MHz": {"r²SCAN": 0.057, "LAK": 0.059, "HSE06": 0.059}, "η": {"r²SCAN": 0.07, "LAK": 0.07, "HSE06": 0.07}}, {"nucleus": "²H of atom 174", "is": "an H on metal", "neighbours_(and_how_many_O_each_metal_has)": "In at 1.80 Å (5 O), In at 2.22 Å (4 O); nearest O at 2.48 and 2.70 Å; H at 2.28 Å", "C_Q_MHz": {"r²SCAN": 0.053, "LAK": 0.056, "HSE06": 0.055}, "η": {"r²SCAN": 0.24, "LAK": 0.24, "HSE06": 0.24}}, {"nucleus": "¹⁷O of atom 151", "is": "the most changed O within 4 Å", "neighbours_(and_how_many_O_each_metal_has)": "Zn at 2.03 Å (5 O), In at 2.05 Å (4 O), In at 2.11 Å (4 O)", "from_the_defect_Å": 2.75, "in_the_perfect_film": "Zn at 1.97 Å (5 O), In at 2.05 Å (5 O), In at 2.13 Å (6 O)", "moved_from_there_Å": 0.11, "in_the_perfect_film_in_r²SCAN": {"C_Q_MHz": 5.35, "η": 0.42}, "C_Q_MHz": {"r²SCAN": 5.83, "LAK": 5.37, "HSE06": 6.12}, "η": {"r²SCAN": 0.33, "LAK": 0.34, "HSE06": 0.33}}, {"nucleus": "¹¹⁵In of atom 45", "is": "the nearest metal to an H on metal", "neighbours": "O at 2.06, 2.18, 2.20, 2.20 and 2.55 Å; H at 1.87 Å; nearest metal In at 3.14 Å", "from_the_defect_Å": 1.87, "in_the_perfect_film": "O at 2.06, 2.17, 2.18, 2.21, 2.22 and 2.44 Å; nearest metal In at 3.06 Å", "moved_from_there_Å": 0.07, "in_the_perfect_film_in_r²SCAN": {"C_Q_MHz": 170, "η": 0.98}, "C_Q_MHz": {"r²SCAN": 237, "LAK": 236, "HSE06": 248}, "η": {"r²SCAN": 0.41, "LAK": 0.41, "HSE06": 0.44}}, {"nucleus": "¹¹⁵In of atom 1", "is": "the nearest metal to an H on metal", "neighbours": "O at 2.12, 2.16, 2.19, 2.20 and 2.21 Å; H at 1.80 Å; nearest metal In at 2.96 Å", "from_the_defect_Å": 1.8, "in_the_perfect_film": "O at 2.10, 2.13, 2.14, 2.16, 2.19 and 2.21 Å; nearest metal In at 2.97 Å", "moved_from_there_Å": 0.11, "in_the_perfect_film_in_r²SCAN": {"C_Q_MHz": -102, "η": 0.57}, "C_Q_MHz": {"r²SCAN": -180, "LAK": -179, "HSE06": -186}, "η": {"r²SCAN": 0.3, "LAK": 0.3, "HSE06": 0.31}}], "other_atoms_within_4_Å": {"columns": "the atom (and its neighbours), its distance from the defect in Å, C_Q in MHz in the perfect film in r²SCAN, the same here in r²SCAN, LAK and HSE06, and η here in r²SCAN", "rows": ["In 33 (4 O and 1 H, was 5 O) 2.04 -184 135 133 146 0.97", "In 20 (4 O and 1 H, was 6 O) 2.22 -253 -238 -238 -254 0.25", "Ga 52 (4 O) 2.35 13.2 14.5 14.5 14.8 0.57", "O 94 (InGaZn, was In2GaZn) 2.48 -3.89 4.93 4.69 5.07 0.75", "O 92 (In2Ga) 2.61 5.30 5.70 5.33 5.97 0.38", "O 167 (In4) 2.64 2.65 2.33 2.28 2.37 0.69", "O 82 (In2Ga2) 2.70 4.58 4.11 3.80 4.33 0.53", "O 122 (In3) 2.72 5.85 5.62 5.07 5.95 0.20", "O 120 (In3Ga) 2.73 -2.59 -3.26 -3.04 -3.41 0.93", "O 95 (In3) 2.78 5.64 5.54 5.14 5.84 0.33", "O 149 (In4) 2.80 2.65 -2.73 2.51 -2.93 0.98", "O 154 (In2Ga) 2.87 5.73 5.83 5.36 6.15 0.24", "O 87 (In2Zn) 2.88 3.69 3.98 3.71 4.15 0.21", "O 132 (In4) 2.88 -2.11 -2.43 -2.25 -2.55 0.78", "Ga 50 (4 O) 3.16 6.8 7.0 7.1 7.4 0.23", "In 34 (5 O) 3.17 188 212 210 223 0.80", "In 24 (5 O) 3.36 298 289 286 303 0.42", "Zn 69 (4 O) 3.41 -15.2 12.8 12.9 13.0 0.92", "O 131 (In3) 3.54 4.69 4.60 4.17 4.89 0.28", "In 10 (6 O) 3.63 -123 150 148 158 0.95", "In 47 (5 O) 3.87 -138 -193 -191 -205 0.41", "O 129 (In4) 3.93 -1.97 -1.95 -1.80 -2.09 0.92", "O 152 (In4) 3.94 2.01 1.68 1.60 1.77 0.89"]}, "run_times": ["r²SCAN ground state, with core levels and field gradients, in VASP, 2 runs (174 to 175 atoms): 529 to 726 s each on 16 vCPUs (Intel Xeon).", "LAK ground state, with core levels and field gradients, in VASP (175 atoms): 664 s on 16 vCPUs (Intel Xeon).", "HSE06 ground state, with core levels and field gradients, in VASP (175 atoms): 4,075 s on 16 vCPUs (AMD EPYC)."]}